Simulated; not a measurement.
{"formula": "ZrPtSi3", "space_group": "P2/m", "property": "plasma frequency and Fermi velocity", "method": {"name": "r²SCAN", "program": "The DFT code and BoltzTraP2 26.3.1", "known_error": "In our tests on 28 metals, its plasma frequencies missed the measured ones by 13% in the median and were mostly too high, most of all in the magnets Fe and FeSn, at 1.7 and 2.6 times the measured."}, "notes": ["BoltzTraP2 interpolated the bands from 2507 irreducible k-points. The sums over the Fermi surface are at 300 K, without spin–orbit coupling. The plasma frequency is Drude's, unscreened. All electrons are taken to have one mean free path λ, which isn't calculated. Correlations that make electrons heavier are left out."], "structure": {"cell": {"a": 4.116, "b": 3.845, "c": 10.699, "beta": 100.24}, "sites": [["Zr", "2m", 0.1864, 0, 0.3576], ["Pt", "2n", 0.3584, 0.5, 0.7718], ["Si", "2m", 0.4524, 0, 0.1048], ["Si", "2n", 0.0689, 0.5, 0.1117], ["Si", "2n", 0.2751, 0.5, 0.5525]], "relaxed_in": "r²SCAN", "starting_structure": "a calculated one from the Alexandria database"}, "values": {"plasma_frequency_eV": 3.2, "rms_fermi_velocity_1e5_m_per_s": 5.08, "resistivity_times_mean_free_path_1e-16_ohm_m2": 26.9, "lowest_plasma_frequency_eV": 2.28, "highest_plasma_frequency_eV": 3.69, "resistivity_times_mean_free_path_along_best_axis_1e-16_ohm_m2": 20.6, "resistivity_times_mean_free_path_along_worst_axis_1e-16_ohm_m2": 46.1}, "ground_state": {"method": "r²SCAN", "program": "dft", "energy_above_hull_meV_per_atom": 76, "magnetic_order": "none"}, "notes_on_the_results": {"notes": ["The plasma frequency is 3.69 eV along b, 3.45 at 2° from the normal to the bc plane and 2.28 at 2° from c, with a root mean square of 3.20. On their own k-mesh, these sums have 0.25 states per eV and atom at the Fermi level.", "The resistivity times λ is 20.6 × 10⁻¹⁶ Ω m² along b, 24.2 normal to the bc plane and 46.1 along c, with a harmonic mean of 26.9."]}, "run_times": {"this_property": ["r²SCAN single point with band energies, 8 runs (10 atoms, 280 k-points): from 9 s (bands at 127 k-points) to 19 s (bands at 1,253 k-points) on 16 vCPUs, summing to 1.9 min.", "BoltzTraP2, band interpolation and Boltzmann transport, 4 runs (10 atoms, 4 bands): from 2 s (127 irreducible k-points) to 26 s (2,507 irreducible k-points) on 4 vCPUs (AMD EPYC), summing to 34 s.", "Together these used 33 vCPU-minutes."]}}